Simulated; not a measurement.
{"formula": "BN", "crystal": "cubic BN", "space_group": "F-43m", "property": "how much a point defect lowers the lattice thermal conductivity", "of": {"defect": "Si on B's site", "site": "4a (0, 0, 0)", "charge": 1, "unpaired_electrons": 0, "guest's_distance_from_that_site_in_r²SCAN_Å": 0.0, "masses_amu": {"Si": 28.1, "B": 10.8}, "1e20_per_cm3_as_percent_of_the_atoms": 0.059}, "series": ["Defects on B's site in cubic BN, at a charge of +1, as scatterers of heat", "Si on B's site in cubic BN, at each charge, as a scatterer of heat", "Si on B's site in different crystals, at a charge of +1, as a scatterer of heat"], "method": {"programs": "VASP 6.6.1 for the forces, phono3py 4.13 for three-phonon scattering and the Boltzmann equation, FourPhonon 1.3 for four-phonon scattering, and our own scripts for the sum over the three lowest branches, isotope scattering (by Tamura's formula), relaxations, force constants and T-matrix", "steps": ["The defect's spin and starting structure were taken from a separate search of ours in VASP, among several structures.", "It was relaxed in r²SCAN in supercells of 64 and 216 sites, and from r²SCAN's structure in HSE06 and in PBEsol in 64, each at that method's own lattice constants, in a uniform background charge. Since one k-point can distort a defect in the small supercell, r²SCAN relaxed it there with 4 symmetric ones, and the force that one alone then leaves was taken out of the other two methods' relaxations. Its distances and stretching constants are given for the large supercell in r²SCAN, and for the small one in the other two.", "In each of those, force constants were calculated for the guest and its first neighbours, and for any far-moved or spin-bearing atoms and their neighbours, by moves of ±0.02 Å, with symmetry used for equivalent atoms. In r²SCAN's small supercell that was done for the nearest 17 atoms, out to about the second neighbours, and every method takes the outer ones' part from there. HSE06 and PBEsol take the change from the small supercell to the large one from r²SCAN. Further out, to about 7 Å, the change in the force constants comes from the defect's strain and the pure crystal's third-order constants.", "Each phonon's rate of scattering is the T-matrix's, which holds to all orders for one defect in an endless crystal (after Mingo and others, 2010). It's averaged over the defect's orientations, multiplied by the concentration, and added to the phonon's other rates. A rate that is given for a frequency is a weighted mean over the phonons within about 12% of it, each scaled to it as the fourth power (or within about 20% and as the square, for the pure crystal's). So near a sharp resonance it can be far from the rate at that very frequency. Mass and bonds interfere, so their separate parts don't add up to the whole. A resonance here is a frequency at which one scattering channel's phase shift rises through an odd multiple of π/2, where that channel scatters as strongly as it can. It may be sharp or very broad, and is counted only if the shift goes on by at least 0.1π before it falls back. The shifts are found with the crystal's spectrum smoothed over about 0.2% of its highest frequency, so a resonance that needs a sharper feature of that spectrum, such as a flat band's edge, isn't counted. In 200 tests on coarser grids of frequencies and wavevectors, 96% gave the same result within 3%. In the others the lowest resonance moved by up to 60%, or was found on only one grid.", "The pure crystal was relaxed in each method, at 0 K and with no thermal expansion. HSE06's was relaxed in r²SCAN with the hybrid's change in the forces and stress added, as found in a supercell of 64 atoms.", "Its harmonic force constants come from moving each atom by ±0.02 Å, in r²SCAN in a supercell of 216 atoms. HSE06's and PBEsol's are those, plus the method's own difference from r²SCAN in 64 atoms. Each supercell has one k-point, away from Γ, and a cutoff of 420 eV. The dipoles' long-range part has VASP's Born charges in PBEsol, and the electronic permittivity in r²SCAN from our DFT code. It's multiplied by 0.97 in HSE06 and 0.83 in PBEsol, as fitted to their distant force constants.", "Its third- and fourth-order constants were fitted to the forces in small, randomly shaken supercells, in r²SCAN and in PBEsol. HSE06 has no fit of its own. It takes r²SCAN's, with the third order multiplied by 1.06, the ratio of the two methods' cubic forces in one shaken supercell.", "The conductivity is the lattice's alone, with three-phonon, four-phonon and natural isotope scattering, and is a mean over directions unless one is named. Relaxation times were summed over a mesh of 29,791 wavevectors, except in the three lowest branches, which our own script summed over 6,000 distinct ones that crowd towards Γ. There the three- and four-phonon rates are interpolated, with the three-phonon ones near Γ calculated on meshes two and four times as fine. For longer waves than were calculated, both are taken to fall as the square of the frequency. What the full solution of the Boltzmann equation adds to the relaxation times' result was taken from a mesh of 9,261 wavevectors, and the tunnelling between branches was added."], "known_error": "This method missed our pass mark against measurements at 300 K. For 11 impurities that give few free carriers, r²SCAN's added thermal resistivity is typically off by a factor of 1.6, either way, where the mark was 1.5. The worst three are off by 2.5 to 3, and the conductivity itself typically by 22%. Of 21 pairs of their samples that differ clearly, 15 are in the right order. A twelfth impurity gave no result. It's much worse for dopants that give free carriers. For five in Si, 3C-SiC and GaN, the measured added resistivity is typically four times r²SCAN's, and can be far more, probably because the carriers' own scattering is left out. So these values aren't those of a crystal with that many free carriers. The change in the force constants is cut off beyond the nearest atoms, in every method alike. Against r²SCAN's own forces for a frozen sound wave, on ten dopants, that put the bonds' part of the scattering off by about 10% in the middle of the acoustic band, and by a typical factor of 1.5 (2.7 at worst) at the lowest frequencies tested, either way. Against published calculations of 12 defects, r²SCAN's added resistivity is within 40% for nine. For three shallow dopants it's about two to four times smaller than theirs, which we haven't explained."}, "results": {"r²SCAN": {"mean_conductivity_at_300_K_without_free_carriers_W_per_m_K": {"pure": 788, "1e17 per cm³": 787, "1e18 per cm³": 778, "1e19 per cm³": 710, "1e20 per cm³": 479, "1e21 per cm³": 221}, "defects_per_cm3_that_lower_it_by": {"a tenth": 1e+19, "half": 2e+20}, "with_1e20_defects_per_cm3": {"fall_at_300_K_percent": 39, "added_thermal_resistivity_at_300_K_m_K_per_kW": 0.82, "conductivity_at_300_K_with_part_of_the_scattering_W_per_m_K": {"the change of mass alone": 493, "the change of the bonds alone": 672}, "other_conductivities_W_per_m_K": {"at 200 K": {"pure": 1530, "with_defects": 924}, "at 400 K": {"pure": 588, "with_defects": 377}, "at 600 K": {"pure": 414, "with_defects": 293}, "with boundaries that limit free paths to 20 nm, at 300 K": {"pure": 67.5, "with_defects": 58.7}, "with boundaries that limit free paths to 100 nm, at 300 K": {"pure": 216, "with_defects": 153}, "with boundaries that limit free paths to 1000 nm, at 300 K": {"pure": 535, "with_defects": 312}}, "below_which_half_of_the_heat_is_carried_by_relaxation_times_at_300_K": {"frequency_THz": {"pure": 11}, "free_path_nm": {"pure": 270}}, "mean_scattering_rates_of_phonons_at_300_K_per_ns": {"3 THz": {"by_the_defects": 0.06, "by_their_mass_alone": 0.045, "by_their_bonds_alone": 0.014, "in_the_pure_crystal": 5.4}, "4 THz": {"by_the_defects": 0.2, "by_their_mass_alone": 0.15, "by_their_bonds_alone": 0.048, "in_the_pure_crystal": 9.0}, "6 THz": {"by_the_defects": 1.3, "by_their_mass_alone": 0.99, "by_their_bonds_alone": 0.27, "in_the_pure_crystal": 19}, "8 THz": {"by_the_defects": 6.4, "by_their_mass_alone": 4.5, "by_their_bonds_alone": 0.99, "in_the_pure_crystal": 27}, "12 THz": {"by_the_defects": 130, "by_their_mass_alone": 71, "by_their_bonds_alone": 6.5, "in_the_pure_crystal": 39}, "16 THz": {"by_the_defects": 94, "by_their_mass_alone": 82, "by_their_bonds_alone": 32, "in_the_pure_crystal": 69}}}, "lowest_resonance": "none up to 24 THz, below which over 90% of the pure crystal's heat is carried", "the_guest's_neighbours": [{"to": "4 N", "distance_Å": 1.68, "stretching_constant_eV_per_Å2": 24.2}], "B's_neighbours_in_the_pure_crystal": [{"to": "4 N", "distance_Å": 1.56, "stretching_constant_eV_per_Å2": 9.3}], "principal_stiffnesses_against_moving_that_atom_alone_eV_per_Å2": {"Si": [48.6, 48.6, 48.6], "B in the pure crystal": [33.1, 33.1, 33.1]}}, "HSE06": {"mean_conductivity_at_300_K_without_free_carriers_W_per_m_K": {"pure": 879, "1e17 per cm³": 878, "1e18 per cm³": 867, "1e19 per cm³": 787, "1e20 per cm³": 525, "1e21 per cm³": 240}, "defects_per_cm3_that_lower_it_by": {"a tenth": 9.4e+18, "half": 1.8e+20}, "with_1e20_defects_per_cm3": {"fall_at_300_K_percent": 40, "added_thermal_resistivity_at_300_K_m_K_per_kW": 0.77, "conductivity_at_300_K_with_part_of_the_scattering_W_per_m_K": {"the change of mass alone": 550, "the change of the bonds alone": 739}, "other_conductivities_W_per_m_K": {"at 200 K": {"pure": 1720, "with_defects": 1020}, "at 400 K": {"pure": 651, "with_defects": 411}, "at 600 K": {"pure": 460, "with_defects": 321}, "with boundaries that limit free paths to 20 nm, at 300 K": {"pure": 69.4, "with_defects": 60.4}, "with boundaries that limit free paths to 100 nm, at 300 K": {"pure": 226, "with_defects": 159}, "with boundaries that limit free paths to 1000 nm, at 300 K": {"pure": 579, "with_defects": 331}}, "below_which_half_of_the_heat_is_carried_by_relaxation_times_at_300_K": {"frequency_THz": {"pure": 11}, "free_path_nm": {"pure": 310}}, "mean_scattering_rates_of_phonons_at_300_K_per_ns": {"3 THz": {"by_the_defects": 0.06, "by_their_mass_alone": 0.043, "by_their_bonds_alone": 0.016, "in_the_pure_crystal": 4.7}, "4 THz": {"by_the_defects": 0.2, "by_their_mass_alone": 0.15, "by_their_bonds_alone": 0.052, "in_the_pure_crystal": 8.4}, "6 THz": {"by_the_defects": 1.3, "by_their_mass_alone": 0.93, "by_their_bonds_alone": 0.29, "in_the_pure_crystal": 16}, "8 THz": {"by_the_defects": 6.4, "by_their_mass_alone": 4.2, "by_their_bonds_alone": 1.1, "in_the_pure_crystal": 23}, "12 THz": {"by_the_defects": 140, "by_their_mass_alone": 64, "by_their_bonds_alone": 7.2, "in_the_pure_crystal": 35}, "16 THz": {"by_the_defects": 96, "by_their_mass_alone": 82, "by_their_bonds_alone": 36, "in_the_pure_crystal": 65}}}, "lowest_resonance": "none up to 24 THz, below which over 90% of the pure crystal's heat is carried", "the_guest's_neighbours": [{"to": "4 N", "distance_Å": 1.68, "stretching_constant_eV_per_Å2": 25.4}], "B's_neighbours_in_the_pure_crystal": [{"to": "4 N", "distance_Å": 1.56, "stretching_constant_eV_per_Å2": 10.5}], "principal_stiffnesses_against_moving_that_atom_alone_eV_per_Å2": {"Si": [49.5, 49.5, 49.5], "B in the pure crystal": [34.8, 34.8, 34.8]}}, "PBEsol": {"mean_conductivity_at_300_K_without_free_carriers_W_per_m_K": {"pure": 844, "1e17 per cm³": 843, "1e18 per cm³": 832, "1e19 per cm³": 754, "1e20 per cm³": 500, "1e21 per cm³": 226}, "defects_per_cm3_that_lower_it_by": {"a tenth": 9.3e+18, "half": 1.8e+20}, "with_1e20_defects_per_cm3": {"fall_at_300_K_percent": 41, "added_thermal_resistivity_at_300_K_m_K_per_kW": 0.82, "conductivity_at_300_K_with_part_of_the_scattering_W_per_m_K": {"the change of mass alone": 528, "the change of the bonds alone": 701}, "other_conductivities_W_per_m_K": {"at 200 K": {"pure": 1640, "with_defects": 957}, "at 400 K": {"pure": 626, "with_defects": 394}, "at 600 K": {"pure": 436, "with_defects": 305}, "with boundaries that limit free paths to 20 nm, at 300 K": {"pure": 69.5, "with_defects": 60.3}, "with boundaries that limit free paths to 100 nm, at 300 K": {"pure": 225, "with_defects": 158}, "with boundaries that limit free paths to 1000 nm, at 300 K": {"pure": 566, "with_defects": 322}}, "below_which_half_of_the_heat_is_carried_by_relaxation_times_at_300_K": {"frequency_THz": {"pure": 11}, "free_path_nm": {"pure": 290}}, "mean_scattering_rates_of_phonons_at_300_K_per_ns": {"3 THz": {"by_the_defects": 0.066, "by_their_mass_alone": 0.047, "by_their_bonds_alone": 0.018, "in_the_pure_crystal": 5.2}, "4 THz": {"by_the_defects": 0.23, "by_their_mass_alone": 0.16, "by_their_bonds_alone": 0.059, "in_the_pure_crystal": 9.2}, "6 THz": {"by_the_defects": 1.5, "by_their_mass_alone": 1.0, "by_their_bonds_alone": 0.34, "in_the_pure_crystal": 17}, "8 THz": {"by_the_defects": 8.0, "by_their_mass_alone": 4.9, "by_their_bonds_alone": 1.2, "in_the_pure_crystal": 23}, "12 THz": {"by_the_defects": 160, "by_their_mass_alone": 75, "by_their_bonds_alone": 9.3, "in_the_pure_crystal": 37}, "16 THz": {"by_the_defects": 90, "by_their_mass_alone": 75, "by_their_bonds_alone": 39, "in_the_pure_crystal": 69}}}, "lowest_resonance": "none up to 24 THz, below which over 90% of the pure crystal's heat is carried", "the_guest's_neighbours": [{"to": "4 N", "distance_Å": 1.69, "stretching_constant_eV_per_Å2": 24.2}], "B's_neighbours_in_the_pure_crystal": [{"to": "4 N", "distance_Å": 1.56, "stretching_constant_eV_per_Å2": 10.0}], "principal_stiffnesses_against_moving_that_atom_alone_eV_per_Å2": {"Si": [46.7, 46.7, 46.7], "B in the pure crystal": [33.0, 33.0, 33.0]}}}, "agreement": "At 300 K, 1e20 of these defects per cm³ lower the mean conductivity by 39% in r²SCAN, 40% in HSE06 and 41% in PBEsol. So the methods agree closely on the added resistivity, whose largest value is 1.07 times the smallest. Beside that of the B that it replaces, the guest's mean stiffness is 47% higher in r²SCAN, 42% higher in HSE06 and 42% higher in PBEsol. In every method the change of mass alone scatters more than that of the bonds. None of them has a resonance in the range that was searched.", "structure": {"host": {"cell_in_Å": {"r²SCAN": {"a": 3.613}, "HSE06": {"a": 3.597}, "PBEsol": {"a": 3.607}}, "sites_in_r²SCAN": [["B", "4a", 0.0, 0.0, 0.0], ["N", "4c", 0.25, 0.25, 0.25]], "starting_structure": "a measured one from the Crystallography Open Database"}, "the_guest's_place_in_r²SCAN_as_fractions_of_the_cell": [0.0, 0.0, 0.0], "nearby_atoms_in_r²SCAN_in_Å_from_the_guest_with_x_along_a_and_y_in_the_plane_of_a_and_b": [["Si", 0.0, 0.0, 0.0], ["N", 0.97, 0.97, 0.97], ["N", -0.97, -0.97, 0.97], ["N", -0.97, 0.97, -0.97], ["N", 0.97, -0.97, -0.97], ["B", 1.85, 1.85, 0.0], ["B", -1.85, -1.85, 0.0], ["B", -1.85, 0.0, -1.85], ["B", 0.0, 1.85, -1.85], ["B", 1.85, 0.0, 1.85], ["B", 0.0, -1.85, 1.85], ["B", 1.85, -1.85, 0.0], ["B", 0.0, -1.85, -1.85], ["B", 1.85, 0.0, -1.85], ["B", -1.85, 1.85, 0.0], ["B", -1.85, 0.0, 1.85], ["B", 0.0, 1.85, 1.85]]}, "notes": {"on all the methods": ["These values are for this defect alone, spread at random, with no clusters or precipitates. The higher concentrations may be far more than the crystal can dissolve.", "A charged defect comes with free carriers or with other defects that balance its charge, and their own scattering is left out, as is any heat that carriers conduct. For a shallow dopant, the free carriers can scatter more than the dopant does.", "The charge's pull on the ions is included only within the supercell. In 16 tests in r²SCAN, carrying it on to 11 Å by Coulomb's law typically raised the added resistivity by about 10% (from −4 to +21%), so it's probably a little low here, unless other charges screen that pull. The rates at the lowest frequencies typically rose by half, and at most nearly threefold, while some others fell. In 56 more tests it moved the lowest resonance by over 10% in about a tenth, and at most by a factor of two.", "Spin–orbit coupling is left out.", "In r²SCAN, the added resistivity at 1e20 per cm³ changes by 1.3% without the finest mesh of wavevectors, by relaxation times, and by 0.47% if the second neighbours' own force constants come from the strain alone.", "The pure crystal's own force constants and scattering rates were calculated once beforehand, in 86 core-hours, which the runs below leave out.", "VASP prints its BRMIX warning once in a charged cell's first, rough run, since that starts from neutral atoms' density. That one is harmless."]}, "run_times": ["r²SCAN relaxation in VASP (64 atoms): 93 s on 32 vCPUs (Intel Xeon).", "r²SCAN relaxation in VASP, 2 runs (64 to 216 atoms): 32 to 727 s each on 16 vCPUs (AMD EPYC).", "r²SCAN force constants in VASP, 2 runs (64 to 216 atoms): 389 to 1,789 s each on 16 vCPUs (AMD EPYC).", "the change in the force constants, and the supercell's stability, 4 runs: 1 to 2 s each on 4 vCPUs (AMD EPYC, Intel Xeon).", "the T-matrix, and the Boltzmann equation in phono3py, 3 runs: 295 to 488 s each on 16 vCPUs (AMD EPYC, Intel Xeon).", "the scattering's phase shifts, for any resonances, 3 runs: 98 to 134 s each on 16 vCPUs (AMD EPYC).", "HSE06 relaxation in VASP (64 atoms): 115 s on 16 vCPUs (AMD EPYC).", "HSE06 force constants in VASP (64 atoms): 598 s on 16 vCPUs (AMD EPYC).", "PBEsol relaxation in VASP (64 atoms): 32 s on 16 vCPUs (AMD EPYC).", "PBEsol force constants in VASP (64 atoms): 119 s on 16 vCPUs (AMD EPYC)."]}